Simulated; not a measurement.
{"formula": "Ca4SiN4", "space_group": "P2_1/c", "property": "band gap under pressure", "method": {"name": "r²SCAN, from cells of slightly less and more volume with the shape and atoms relaxed, at 0 K", "program": "dft", "known_error": "In our tests of r²SCAN on nine mostly stiff crystals without moments, the gap's dE/d ln V was on average 1.0 eV from the measured one and its dE/dP 7 meV per GPa, though a soft crystal's error per GPa can be many times that."}, "notes": ["The remaining notes are on the crystal's structure and ground state.", "The gap in r²SCAN is typically 20 to 30% too narrow, by our tests."], "caution": "The crystal's structure or ground state is in some doubt; see the notes after the results.", "structure": {"cell": {"a": 9.138, "b": 5.958, "c": 10.952, "beta": 116.29}, "sites": [["Ca", "4e", 0.0459, 0.0805, 0.3787], ["Ca", "4e", 0.149, 0.0776, 0.154], ["Ca", "4e", 0.3548, 0.6514, 0.2317], ["Ca", "4e", 0.4194, 0.244, 0.4563], ["Si", "4e", 0.233, 0.6464, 0.4516], ["N", "4e", 0.0941, 0.7458, 0.5114], ["N", "4e", 0.1626, 0.0684, 0.8256], ["N", "4e", 0.3001, 0.621, 0.8885], ["N", "4e", 0.3984, 0.5306, 0.6047]], "relaxed_in": "r²SCAN", "starting_structure": "a measured one from the Crystallography Open Database"}, "values": {"gap_slope_with_pressure_meV_per_GPa": 44.0, "gap_slope_with_log_volume_eV": -3.98, "least_direct_gap_slope_with_log_volume_eV": -3.98, "hydrostatic_bulk_modulus_GPa": 90.5}, "ground_state": {"method": "r²SCAN", "program": "dft", "energy_above_hull_meV_per_atom": 0, "band_gap_eV": 1.85, "magnetic_order": "none"}, "notes_on_the_results": {"notes": ["With 2% less and more volume (steps of 0.02 in ln V), and the shape and atoms relaxed, the pressure changes by +1.90 and −1.71 GPa, which is a bulk modulus of 90.5 GPa. Each 1% of volume changes a by 0.23%, b by 0.36% and c by 0.44%, and the angles too.", "The r²SCAN gap changes by +80 meV when squeezed and by −80 meV when stretched, so dE/d ln V is −3.98 eV and dE/dP is 44.0 meV per GPa.", "The gap stays direct, so the least direct gap has nearly the same slope.", "The remaining notes are on the crystal's structure and ground state.", "Learned potentials relaxed some other structures of this formula and put them higher, and DFT didn't calculate them, so one may still be lower."]}, "run_times": {"this_property": ["r²SCAN relaxation in a fixed cell, 7 runs (36 atoms, 80 k-points): from 29 s (4 steps) to 42 s (5 steps) on 16 vCPUs (AMD EPYC), summing to 4.4 min.", "r²SCAN single point with band energies, 3 runs (36 atoms, 24 k-points, bands at 41 k-points): 17 to 23 s each on 16 vCPUs (AMD EPYC), summing to 59 s.", "Together these used 86 vCPU-minutes."]}}